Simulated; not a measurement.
{"reaction": "ZnMe(OMe) → Zn(OMe) + Me", "what": "Loss of Me from methoxo(methyl)zinc as a radical, in the gas", "ligands": {"Me": "methyl", "OMe": "methoxo"}, "about": "Each species is calculated as one uncharged molecule in vacuum, in its lowest form found, whatever its form in a real solid, liquid or vapour. Molecules are chosen to fill series, and some have never been made.", "series": ["Loss of X from Zn(OMe)X as a radical, in the gas", "Loss of Me from ZnMeZ as a radical, in the gas"], "method": {"program": "The DFT code, in Gaussian basis sets, with all electrons and scalar relativity (X2C).", "structures": "Shapes, conformers and spins were searched with the learned potential OrbMol-v2. The lowest few of each spin were then relaxed in PBE0-D3(BJ), which also gave the harmonic vibrations. That used x2c-TZVPPall on C and H, and the energies' basis on other atoms.", "energies": "Single points on those structures, each with a search for lower electronic states, in x2c-TZVPPall (quadruple zeta from K on) with added diffuse functions, and with no counterpoise correction. Open shells are unrestricted, and so is a singlet where that lowers it. Each species has the spin that is lowest in ωB97M-V, which is the main method. ωB97M(2) is a double hybrid.", "CCSD(T)": "On restricted Hartree–Fock orbitals, in x2c-TZVPPall, plus MP2's change on going to x2c-QZVPPall with added diffuse functions. Hf to Hg instead have cc-pwCVTZ-PP and cc-pwCVQZ-PP, with core potentials. The valence is correlated, with any shells just under it, and the rest is frozen. It isn't extrapolated to a complete basis.", "thermal_terms": "An ideal gas at 1 bar, of rigid rotors with PBE0-D3(BJ)'s unscaled harmonic vibrations. The entropy of modes under about 100 cm⁻¹ is damped by Grimme's formula. Only one conformer counts, so entropies and free energies of floppy molecules are rough. All the methods share these terms, and the spin–orbit shift.", "charges_and_bond_orders": "Intrinsic charges and spin populations come from the DFT code's own form of intrinsic atomic orbitals, and bond orders are Wiberg–Mayer indices in similar orbitals.", "spin_orbit_coupling": "Only degenerate radicals' first-order lowering is counted, from their PBE0 orbitals, or for a free atom from the DFT code's built-in PBE atom."}, "check_against_measurements": "Bonds like this one missed the check: ωB97M-V puts the first bonds of ZnEt2, CdMe2 and HgMe2 15 to 26% over their measured values, and CCSD(T) is high too. On 36 measured main-group bond enthalpies (nearly all to H, halogens or alkyls, and none of them to Ga or In), ωB97M-V is off by a mean of 10 kJ/mol (3.1%), and passes the marks that were set beforehand.", "check_of_the_search": "Of 139 random reactions that were searched again, with 2.5 times the effort and other random starts, 0 of 263 species and 2 of 32 saddles came out over 4 kJ/mol lower. The largest fall in a barrier was 41 kJ/mol (13%). The reaction enthalpies moved by a mean of 0.1 kJ/mol (0.04%). That leaves out 1 whose repeat hadn't ended.", "products_less_reactants": {"enthalpy_at_298_K_kJ_per_mol": {"ωB97M-V": 318.1, "PBE0-D3(BJ)": 304.3, "r²SCAN-D4": 293.2, "ωB97M(2)": 320.3, "CCSD(T)": 325.5}, "agreement": "The 5 values agree on its sign. They span 32 kJ/mol, or 10% of ωB97M-V's.", "its_parts_kJ_per_mol": {"ωB97M-V electronic energy": 331.5, "spin–orbit shift": 0.0, "PBE0-D3(BJ) zero-point energy": -17.0, "heating to 298 K": 3.6}, "PBE0-D3(BJ)_entropy_at_298_K_J_per_mol_K": 144, "ωB97M-V_Gibbs_energy_at_1_bar_kJ_per_mol": {"298 K": 275, "500 K": 244, "700 K": 213}, "D3(BJ)_dispersion's_part_of_PBE0's_value_kJ_per_mol": 3.7}, "the_broken_bond_in_PBE0-D3(BJ)": {"ligand": "Me", "distances_Å": {"Zn–C": 1.904}, "bond_order": 0.68, "relaxed_force_constant_N_per_m": 245, "ligand's_intrinsic_charge_e": -0.52, "ligand's_Bader_charge_e": -0.33, "electronic_energy_to_part_the_unrelaxed_fragments_kJ_per_mol": 354, "their_relaxation_afterwards_kJ_per_mol": {"the rest": -2, "the ligand": -34}}, "ceilings_on_the_rate": {"method": "A rough ceiling, as no path was searched: the equilibrium constant, times the rate at which the two products would rejoin if every collision of hard spheres 5 Å across did so, and at most kT/h. A barrier to rejoining, a change of spin or the need to line up makes the real rate lower, perhaps by powers of ten. It's the forward rate alone, in the high-pressure limit, so a small molecule at a reactor's pressure can be far slower, and a surface far faster. The rates aren't checked against measurements, and an error of 10 kJ/mol changes one 8-fold at 300 °C. The methods share their entropies, whose error can be tenfold too, and isn't in the spread.", "200 °C": {"log10_of_the_rate_per_s": {"ωB97M-V": -17.4, "PBE0-D3(BJ)": -15.9, "r²SCAN-D4": -14.7, "ωB97M(2)": -17.6, "CCSD(T)": -18.2}, "spread_across_methods_in_powers_of_ten": 3.6, "in_ωB97M-V": {"set_by": "the products' parting", "ΔH_kJ_per_mol": 318, "log10_of_the_prefactor_of_exp(−ΔH/RT)_per_s": 17.7}}, "300 °C": {"log10_of_the_rate_per_s": {"ωB97M-V": -11.2, "PBE0-D3(BJ)": -10.0, "r²SCAN-D4": -9.0, "ωB97M(2)": -11.4, "CCSD(T)": -11.9}, "spread_across_methods_in_powers_of_ten": 2.9, "in_ωB97M-V": {"set_by": "the products' parting", "ΔH_kJ_per_mol": 317, "log10_of_the_prefactor_of_exp(−ΔH/RT)_per_s": 17.7}}, "400 °C": {"log10_of_the_rate_per_s": {"ωB97M-V": -6.9, "PBE0-D3(BJ)": -5.8, "r²SCAN-D4": -5.0, "ωB97M(2)": -7.1, "CCSD(T)": -7.5}, "spread_across_methods_in_powers_of_ten": 2.5, "in_ωB97M-V": {"set_by": "the products' parting", "ΔH_kJ_per_mol": 317, "log10_of_the_prefactor_of_exp(−ΔH/RT)_per_s": 17.6}}}, "species": [{"species": "ZnMe(OMe)", "name": "methoxo(methyl)zinc", "formula": "C2H6OZn", "spin": "singlet", "starts_relaxed": {"by the learned potential": 24, "by DFT, until clearly higher": 1}, "in_PBE0-D3(BJ)": {"bonds_to_the_centre": [{"ligand": "Me", "count": 1, "distances_Å": {"Zn–C": 1.904}, "bond_order": 0.68, "relaxed_force_constant_N_per_m": 245, "ligand's_intrinsic_charge_e": -0.52}, {"ligand": "OMe", "count": 1, "distances_Å": {"Zn–O": 1.765}, "bond_order": 0.4, "relaxed_force_constant_N_per_m": 344, "ligand's_intrinsic_charge_e": -0.76}], "angles_degrees": {"C–Zn–O": [175]}, "centre's_charge_e": {"intrinsic": 1.28, "Bader": 0.99}, "dipole_moment_D": 1.58, "highest_filled_level_eV": -7.15, "orbital_gap_eV": 6.59, "zero_point_energy_kJ_per_mol": 201.4, "entropy_at_298_K_J_per_mol_K": 347, "strongest_harmonic_infrared_bands_[cm⁻¹,km/mol]": [[720, 66], [1145, 225], [2974, 131], [3020, 67], [3055, 62]], "atoms_Å": "Zn 0.000 0.000 0.000; C 0.832 0.024 -1.712; H 0.107 -0.224 -2.490; H 1.645 -0.703 -1.758; H 1.242 1.012 -1.930; C -0.390 0.063 2.814; O -0.901 -0.039 1.517; H 0.323 -0.737 3.055; H 0.115 1.021 2.998; H -1.216 -0.011 3.529"}}, {"species": "Zn(OMe)", "name": "methoxozinc", "formula": "CH3OZn", "spin": "doublet", "⟨S²⟩_in_ωB97M-V": 0.755, "starts_relaxed": {"by the learned potential": 24, "by DFT, until clearly higher": 3}, "in_PBE0-D3(BJ)": {"bonds_to_the_centre": [{"ligand": "OMe", "count": 1, "distances_Å": {"Zn–O": 1.819}, "bond_order": 0.49, "relaxed_force_constant_N_per_m": 238, "ligand's_intrinsic_charge_e": -0.75}], "centre's_charge_e": {"intrinsic": 0.75, "Bader": 0.59}, "centre's_intrinsic_spin_population": 0.74, "dipole_moment_D": 1.52, "highest_filled_level_eV": -6.2, "orbital_gap_eV": 3.07, "zero_point_energy_kJ_per_mol": 106.2, "entropy_at_298_K_J_per_mol_K": 296, "strongest_harmonic_infrared_bands_[cm⁻¹,km/mol]": [[509, 25], [1108, 138], [2978, 115], [3029, 61], [3052, 28]], "atoms_Å": "Zn 0.000 0.000 0.000; C -0.563 2.528 -1.188; O -0.834 1.156 -1.129; H -1.210 2.971 -1.954; H -0.772 3.049 -0.245; H 0.475 2.749 -1.472"}}, {"species": "Me", "name": "methyl radical", "formula": "CH3", "smiles": "[CH3]", "spin": "doublet", "⟨S²⟩_in_ωB97M-V": 0.753}], "run_times": ["search over shapes, conformers and spins, with the learned potential OrbMol-v2, 3 runs (4 to 10 atoms): 14 to 36 s each on 4 vCPUs (AMD EPYC).", "PBE0-D3(BJ) relaxations and vibrations, in the DFT code, 3 runs (4 to 10 atoms): 14 to 83 s each on 4 vCPUs (AMD EPYC, Intel Xeon).", "single points in four functionals, with PBE0's charges and bond orders, in the DFT code, 3 runs (4 to 10 atoms): 15 to 49 s each on 4 vCPUs (AMD EPYC).", "CCSD(T) in a triple-zeta basis, and MP2 in a quadruple-zeta one, in the DFT code, 2 runs (6 to 10 atoms): 55 to 61 s each on 8 vCPUs (AMD EPYC).", "CCSD(T) in a triple-zeta basis, and MP2 in a quadruple-zeta one, in the DFT code (4 atoms): 4 s on 4 vCPUs (AMD EPYC).", "PBE0-D3(BJ) single points of the two unrelaxed fragments, in the DFT code (6 atoms): 5 s on 4 vCPUs (AMD EPYC)."]}